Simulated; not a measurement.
{"formula": "Na6CuCl8", "space_group": "I4/mmm", "property": "refractive index and optical absorption", "method": {"name": "r²SCAN by independent particles, moved to HSE06's gap, without excitons, local fields, phonons or spin–orbit coupling", "program": "dft", "known_error": "We have no test on magnets, and in our tests on 54 other crystals with direct gaps over 1.2 eV, it missed the refractive index measured below the gap by 3% on average."}, "notes": ["The onsets share the error of HSE06's gap. In our tests on 44 magnetic insulators of 3d metals, HSE06 missed the measured gap, mostly an edge of absorption, by 0.7 eV on average, and was usually too wide.", "The remaining notes are on the crystal's structure and ground state.", "r²SCAN can choose the wrong magnetic order, or give one to a crystal that really has none."], "caution": "Some of these results are doubtful; see the notes after them.", "structure": {"cell": {"a": 7.888, "c": 11.02}, "sites": [["Na", "4c", 0, 0.5, 0], ["Na", "8f", 0.25, 0.25, 0.25], ["Cu", "2a", 0, 0, 0], ["Cl", "4d", 0, 0.5, 0.25], ["Cl", "4e", 0, 0, 0.2087], ["Cl", "8h", 0.231, 0.231, 0]], "relaxed_in": "r²SCAN", "starting_structure": "a calculated one from the Alexandria database"}, "values": {"refractive_index_at_long_wavelengths": 1.6, "electronic_permittivity": 2.57, "refractive_index_at_589_nm": 1.63, "refractive_index_at_589_nm_by_polarisation": {"across c": 1.62, "along c": 1.65}, "birefringence_at_long_wavelengths": 0.024, "birefringence_at_589_nm": 0.027, "abbe_number": null, "onset_of_direct_absorption_at_1_per_μm_eV": 3.03, "onset_above_band_gap_eV": 0.55, "onset_of_direct_absorption_at_10_per_μm_eV": 3.82, "direct_absorption_at_589_nm_per_μm": 0, "efficiency_of_an_ideal_solar_cell_0.5_μm_thick_by_direct_absorption_percent": 2.4}, "ground_state": {"method": "r²SCAN", "program": "dft", "energy_above_hull_meV_per_atom": 21, "magnetic_order": "antiferromagnetic"}, "notes_on_the_results": {"notes": ["Every transition is moved up by 1.93 eV, which makes the least direct gap 2.48 eV, as in HSE06. That is also its band gap.", "The transition across r²SCAN's least direct gap is forbidden or nearly so: its Kane energy 2|p|²/m is under 0.01 eV. No transition at that point up to 3.0 eV higher has a mean Kane energy of 1 eV.", "Direct absorption that is under 1 per μm, but can still matter in a thick piece, begins at the least direct gap of 2.48 eV.", "The polarisations' onsets lie close together: their spread, from where one reaches 1 per μm to where all do, is 0.03 eV.", "Up to 9 eV, the mean ε₂, smoothed by 0.1 eV, has peaks of 0.74 at 3.9 eV, 0.48 at 4.9 eV and 1.6 at 5.8 eV.", "The mean index rises by 0.0266 from 656 to 486 nm, for an Abbe number of 23.8, which doesn't count, since the crystal absorbs at or near those wavelengths.", "Sunlight (AM1.5G) offers 6.4 mA/cm² above the band gap of 2.48 eV, of which a film 500 nm thick on a mirror, with no reflection at its front, absorbs 1.2. With only the radiative loss of a perfect absorber with that gap, a film's efficiency would be 2.4%. That is as uncertain as the absorption near the edge.", "The shift exceeds the gap that it corrects, so the strength of the absorption near the edge is uncertain. Where that absorption is strong, the index is uncertain too, even at long wavelengths. In a magnet one shift for all transitions is crude, and those within an ion's own shell, which colour many such crystals, are missing.", "The remaining notes are on the crystal's structure and ground state.", "The crystal's relaxation began in space group Fm-3m with 15 atoms in the primitive cell, and didn't keep that symmetry.", "Without a U, the gap in r²SCAN of a compound with moments on an open d shell can be several times too narrow."]}, "run_times": {"this_property": ["HSE06 single point with band energies (30 atoms, 18 k-points, bands at 4 k-points, spin-polarised): 80 s on 32 vCPUs (Intel Xeon).", "r²SCAN single point with independent-particle optics (30 atoms, 64 k-points, 256 bands, k·p interpolation between the k-points, spin-polarised): 2.1 min on 16 vCPUs (Intel Xeon).", "r²SCAN single point with independent-particle optics (30 atoms, 64 k-points, 1 k-point for the optics, 44 empty bands, spin-polarised): 76 s on 16 vCPUs (Intel Xeon).", "Together these used 97 vCPU-minutes."]}}